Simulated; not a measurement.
{"formula": "Mn3Ta2S8", "space_group": "Pbam", "property": "relaxed structure and formation energy", "method": {"name": "r²SCAN", "program": "dft", "known_error": "On magnetic metals in our tests, it missed measured formation enthalpies by 0.08 eV per atom and volumes by 2% on average. Its competing phases and elements may have used one too. Put on one zero, their energies agreed within 0.13 meV per atom in nine of ten, but about one magnetic run in fifty ended in another state."}, "notes": ["A learned potential took the relaxation's first steps, and DFT finished it. No distortion of lower symmetry was looked for, except any that an order of spins or orbitals brings, so the crystal may be unstable against one.", "The values with spin–orbit coupling rest on a further run, with no atom moved and the spins started along c. All the others leave it out.", "The hull is built from a list of measured and predicted phases of these elements, in the same method. Most of those were relaxed by a learned potential and then loosely by DFT, which in a few left the potential's cell as it was.", "In our tests the cohesive energies of 22 transition metals missed by 0.4 eV per atom on average, and a compound carries its elements' errors in proportion.", "The states at the Fermi level are averaged over about 0.1 eV.", "A label such as Mn1 counts that element's sites, in the structure's order.", "Our list of phases has no other structure of this formula, so none was compared.", "Without a U, r²SCAN can turn an insulating sulfide or selenide with moments into a metal, as r²SCAN did GaV₄S₈ in our tests, though most such metals had no gap in HSE06 either.", "r²SCAN can give a metal moments that are too large, or that the real one lacks, and can choose the wrong order."], "structure": {"cell": {"a": 10.694, "b": 14.803, "c": 3.337}, "sites": [["Mn", "2a", 0, 0, 0], ["Mn", "4g", 0.1431, 0.2714, 0], ["Ta", "4h", 0.1875, 0.8794, 0.5], ["S", "4g", 0.0207, 0.8451, 0], ["S", "4g", 0.2134, 1.0009, 0], ["S", "4h", 0.0814, 0.3704, 0.5], ["S", "4h", 0.2283, 0.715, 0.5]], "relaxed_in": "r²SCAN", "before_relaxation": {"source": "a guess, made by putting other elements into another crystal's structure, and relaxing or resizing it with learned potentials", "space_group": "Pbam", "cell": {"a": 10.67, "b": 14.727, "c": 3.315}, "sites": [["Mn", "2a", 0, 0, 0], ["Mn", "4g", 0.1465, 0.2693, 0], ["Ta", "4h", 0.1892, 0.8756, 0.5], ["S", "4g", 0.0213, 0.8451, 0], ["S", "4g", 0.2132, 0.9985, 0], ["S", "4h", 0.0794, 0.3652, 0.5], ["S", "4h", 0.231, 0.7099, 0.5]]}}, "values": {"formation_energy_eV_per_atom": -1.018, "energy_above_hull_meV_per_atom": 67, "cohesive_energy_eV_per_atom": 4.81, "band_gap_eV": 0.0, "states_at_fermi_level_per_eV_per_atom": 0.21, "unenhanced_sommerfeld_coefficient_mJ_per_K2_per_mol_of_atoms": 0.49, "density_g_per_cm3": 4.92, "volume_Å3_per_atom": 20.32, "magnetic_order": "ferromagnetic", "kind_of_order_is_decided_in_this_method": true, "net_moment_μB_per_formula_unit": 9.0, "formation_energy_with_spin_orbit_eV_per_atom": -1.016, "band_gap_with_spin_orbit_eV": 0.0, "states_at_fermi_level_with_spin_orbit_per_eV_per_atom": 0.21, "dimensions_of_bonding": 3, "is_polar": false, "nearest_neighbours_Å": {"Mn–S": 2.28, "Ta–S": 2.47}, "neighbours": {"Mn1": "4 S (2 at 2.28 and 2 at 2.30 Å) and 4 Ta at 3.16 Å [MnS₄ square, angles 85 to 95°]", "Mn2": "5 S (4 at 2.32 and 1 at 2.46 Å) and 2 Ta at 2.94 Å [MnS₅ square pyramid]", "Ta": "6 S (3 at 2.47, 1 at 2.48 and 2 at 2.49 Å) and 4 Mn (2 at 2.94 and 2 at 3.16 Å) [TaS₆ trigonal prism]", "S1": "2 Mn at 2.30 and 2.46 Å and 2 Ta at 2.49 Å", "S2": "1 Mn at 2.28 Å and 2 Ta at 2.47 Å", "S3 and S4": "2 Mn at 2.32 Å and 1 Ta at 2.47 to 2.48 Å"}, "shortest_distances_of_other_pairs_Å": {"Mn–Mn": 3.34, "Ta–Ta": 3.34}, "lowest_mixture_of_other_formulas": [{"formula": "MnS", "space_group": "F-43m", "share_of_atoms": 0.431, "formation_energy_eV_per_atom": -1.12, "structure_is_from": "the Materials Project"}, {"formula": "TaS3", "space_group": "C2/m", "share_of_atoms": 0.369, "formation_energy_eV_per_atom": -0.946}, {"formula": "MnTa4S8", "space_group": "P6_3/mmc", "share_of_atoms": 0.2, "formation_energy_eV_per_atom": -1.269, "structure_is_from": "the Materials Project"}], "energy_above_that_mixture_meV_per_atom": 67}, "notes_on_the_results": {"notes": ["Through its 4 S, Mn1 shares edges with 4 Ta, and corners with 2 Mn (Mn–S–Mn 129°). Through its 5 S, Mn2 shares edges with 2 Mn and 2 Ta, and corners with 1 Mn (Mn–S–Mn 129°) and 2 Ta. Through its 6 S, Ta shares edges with 4 Mn and 2 Ta, and corners with 2 Mn.", "The formation energy is relative to antiferromagnetic δ-Mn (lower in r²SCAN than its usual form), bcc Ta and orthorhombic S₈.", "The MnS in the mixture lies 45 meV per atom below its usual form, which is in space group Fm-3m (COD 9008675).", "The relaxed crystal is itself among the listed phases, one built by analogy with a form of Ta₂Ni₃S₈."]}, "run_times": {"relaxation_and_ground_state": ["The learned potential PET-OMat, first guess at the structure, which DFT may not use (26 atoms): 18 s on 4 vCPUs (AMD EPYC).", "r²SCAN single point (26 atoms, 24 k-points, spin-polarised): 51 s on 4 vCPUs (AMD EPYC).", "r²SCAN single point, 12 runs (spin-polarised): from 23 s (26 atoms, 96 k-points, light settings) to 2.0 min (104 atoms, 24 k-points, light settings) on 16 vCPUs (AMD EPYC), summing to 9.3 min.", "r²SCAN relaxation, 2 runs (26 atoms, spin-polarised): 60 s (84 k-points, 6 steps) and 70 s (40 k-points, 5 steps) on 16 vCPUs (AMD EPYC).", "r²SCAN single point with band energies, 3 runs (26 atoms, 192 k-points, spin-polarised): from 47 s (bands at 20 k-points) to 79 s (bands at 108 k-points) on 16 vCPUs (AMD EPYC), summing to 2.9 min.", "r²SCAN single point with density of states (26 atoms, 40 k-points, 320-point k-mesh for the density of states, spin-polarised): 51 s on 16 vCPUs (AMD EPYC).", "r²SCAN+SOC single point with density of states (26 atoms, 40 k-points, 320-point k-mesh for the density of states): 17 min on 16 vCPUs (AMD EPYC).", "Together these used 8.8 vCPU-hours."]}}